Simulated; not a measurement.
{"material": "amorphous SiO₂/largely crystalline HfO₂ with an oxide layer of 75% Ga and 25% Be", "family": "dipole layers between amorphous silica and largely crystalline hafnia", "design": {"dopant": "Be", "codopant": "Ga", "share": 75}, "added_cations_1e14_per_cm2": {"Be": 1.81, "Ga": 5.44}, "method": "Learned potentials made this structure. NEP89 quenched the two films, and PET-MAD relaxed them, and then, with every mass set to 25 u, melted the middle of the stack at 5000 K, held it at 3200 K for 4.5 ps, cooled it to 1400 K in 9 ps and then to 100 K, and relaxed it. r²SCAN at 500 eV (PAW, Γ point, dipole correction) then relaxed it for up to 12 steps, towards 0.12 eV/Å. Atoms tagged 0 stayed where the potentials put them, and those tagged 2 moved as one body. The undoped stacks' and crystalline oxides' values were calculated beforehand in the DFT code, with the same PAW files. A threshold shift is the vacuum step of a blank, which is the same stack with a layer of HfO₂, less this stack's.", "check_against_measurements": "This method missed its check: for six elements, differences between mean shifts were 0.32 V off, where 0.25 was allowed and predicting no change gives 0.44. That supports a large change's direction, and not its size. The other quantities are unchecked. No measured shift was compared for Be. No measured shift was compared for Ga.", "limits": "There is no silicon channel, gate metal or fixed charge, and the layer was put at the interface by hand. The potentials have no explicit long-range electrostatics. PET-MAD's energies favour large dipoles more than r²SCAN's do, so it probably exaggerates differences between layers. The slab's free faces can set its gap. The melt's height is fixed by an assumed volume for each oxide, which the added thickness mostly repeats.", "note": "This is one small glass. Its step scatters from glass to glass by 0.6 to 1.2 V, depending on the layer, so only the mean of many is a prediction. A state's shares are as the DFT code divides it among the atoms, and another division would give other shares.", "zero_of_the_shifts": "The blank only adds HfO₂ to HfO₂, which should shift nothing, yet its vacuum step lies 0.26 ± 0.05 V from that of the stack with no layer, for an unknown cause. So the zero of these shifts is unsure by about that much, and those from the blank were mostly more negative than the measured ones.", "threshold_shift_of_all_cells_V": {"mean": 0.163, "standard_error": 0.08, "cells": 128, "mean_from_the_stack_with_no_layer": 0.428}, "r2SCAN": {"vacuum_step_hafnia_less_silica_eV": -2.327, "slab_gap_eV": 4.03, "highest_filled_state_shares": {"Si": 0.02, "O": 0.95, "Hf": 0.01, "Be": 0.0, "Ga": 0.01}, "lowest_empty_state_shares": {"Si": 0.03, "O": 0.53, "Hf": 0.16, "Be": 0.01, "Ga": 0.27}, "threshold_shift_V": 0.909, "largest_force_left_eV_per_angstrom": 0.088, "dopants": {"Be": {"effective_coordination_number": 3.13, "oxygen_bond_angstrom": 1.585, "share_of_its_oxygens_on_Si": 0.57, "share_of_its_oxygens_on_Hf": 0.43}, "Ga": {"effective_coordination_number": 4.24, "oxygen_bond_angstrom": 1.895, "share_of_its_oxygens_on_Si": 0.45, "share_of_its_oxygens_on_Hf": 0.65}}, "Si_O_Si_bridges": 41, "oxygens_on_one_Si": 14, "O_O_bonds": 0}, "structure_from_the_learned_potentials": {"cell_angstrom": [10.5, 10.5, 28.0], "elements": "Si O O Si Si Si Si O O Si Si O Si O O O O O O Si O O Si O O O O Si O Si O Si O O O O O O Si O O O Si O Si O Si Si O Si O Si Si O O Si O O O O O O O Si O Si O O O O O O O O O Hf Hf Hf O O O Hf O Hf O Hf O Hf Hf Hf O O O Hf O O Hf Hf O O Hf Hf O O O Hf O O Hf O O Hf O O O O O Hf Hf O O Hf O O Hf O O Hf Hf O O O O O O O O O O O Hf O O O Be O Ga Ga O Ga O O O O O Be O O Ga O O Ga Ga", "tags": "0001100000110101011101100110010111110111010011111000110111100100101010101212122222122221221121121121212111221112112121221122122221112112112111221111111111111111111", "positions_angstrom": [[0.76, 0.581, 5.763], [4.452, 4.374, 7.929], [8.65, 3.185, 6.652], [2.11, 6.774, 14.922], [9.843, 5.389, 10.17], [4.683, 7.5, 6.463], [5.706, 1.906, 5.856], [0.191, 9.733, 6.47], [2.17, 0.05, 5.111], [8.631, 1.666, 6.063], [6.072, 6.826, 10.374], [4.479, 7.111, 10.206], [9.533, 9.768, 7.612], [8.836, 2.24, 14.604], [4.379, 6.017, 5.85], [0.307, 5.185, 11.52], [1.183, 1.844, 6.689], [1.776, 1.465, 10.967], [8.455, 5.252, 10.959], [8.013, 1.339, 11.668], [5.341, 3.475, 5.591], [5.584, 9.987, 9.143], [7.329, 4.445, 11.742], [3.704, 10.429, 7.366], [3.813, 7.754, 7.819], [4.09, 2.127, 12.158], [10.183, 6.876, 9.59], [9.352, 4.511, 7.256], [2.787, 3.875, 5.952], [0.172, 5.562, 13.137], [4.206, 8.718, 5.472], [7.617, 3.377, 14.615], [10.288, 9.548, 9.067], [7.568, 4.432, 13.355], [7.33, 0.772, 13.079], [7.559, 0.254, 10.573], [7.197, 1.58, 5.313], [6.66, 8.236, 10.954], [3.193, 4.368, 9.004], [6.091, 5.455, 11.321], [8.646, 0.603, 7.306], [3.411, 3.775, 10.476], [1.56, 3.396, 6.9], [2.054, 3.38, 8.445], [3.201, 7.292, 9.228], [1.661, 6.235, 13.461], [0.38, 8.329, 10.013], [3.252, 2.179, 10.797], [2.002, 8.245, 9.727], [7.62, 7.162, 7.611], [9.89, 1.242, 5.07], [4.726, 0.668, 8.396], [6.229, 9.788, 10.638], [3.638, 7.498, 14.956], [8.622, 8.436, 7.608], [0.698, 1.278, 12.175], [6.952, 6.639, 9.013], [3.944, 1.446, 9.544], [3.637, 2.171, 14.79], [9.582, 4.357, 8.852], [0.354, 4.46, 6.621], [0.961, 10.494, 13.227], [4.675, 0.869, 5.136], [4.265, 4.461, 6.305], [9.635, 1.358, 11.725], [3.661, 10.243, 5.741], [2.531, 5.829, 9.064], [8.454, 5.859, 7.027], [9.634, 6.869, 13.55], [5.608, 1.663, 7.473], [7.364, 2.832, 11.361], [6.298, 7.531, 6.724], [2.646, 8.161, 17.985], [6.618, 1.605, 22.928], [10.208, 8.637, 19.19], [5.18, 1.604, 21.402], [5.088, 1.02, 13.351], [10.435, 5.099, 21.398], [6.292, 10.353, 21.115], [9.063, 5.098, 22.866], [3.766, 6.859, 20.922], [10.43, 1.603, 21.399], [2.597, 5.284, 18.818], [5.177, 8.605, 21.408], [3.764, 10.357, 20.919], [7.765, 10.352, 22.5], [9.024, 3.344, 20.914], [3.922, 6.859, 18.815], [7.768, 6.851, 22.5], [7.768, 3.348, 22.498], [6.386, 7.762, 14.87], [2.191, 3.003, 17.839], [3.806, 8.609, 22.88], [1.035, 4.936, 17.611], [7.773, 5.145, 18.582], [9.018, 6.854, 20.915], [3.788, 10.238, 18.747], [8.723, 0.002, 18.817], [1.366, 8.604, 22.927], [10.215, 5.161, 19.285], [2.515, 6.854, 22.504], [8.805, 3.343, 18.832], [6.301, 3.352, 21.107], [7.637, 4.179, 16.009], [4.679, 9.703, 16.909], [3.858, 3.453, 18.794], [1.051, 3.351, 21.107], [6.624, 5.1, 22.928], [0.826, 1.537, 17.451], [9.086, 9.225, 14.349], [7.3, 10.297, 16.067], [2.517, 3.351, 22.501], [1.876, 0.078, 18.53], [7.654, 8.755, 18.565], [1.044, 6.853, 21.114], [4.883, 8.624, 19.365], [1.042, 10.354, 21.113], [9.026, 6.926, 18.635], [2.513, 10.355, 22.504], [9.058, 8.604, 22.87], [5.019, 3.599, 17.14], [6.516, 8.685, 16.857], [3.808, 1.604, 22.876], [3.773, 3.35, 20.918], [6.323, 5.172, 17.153], [6.293, 6.854, 21.116], [1.371, 5.101, 22.927], [10.429, 8.604, 21.4], [5.184, 5.101, 21.403], [2.074, 5.596, 16.016], [5.32, 6.94, 17.312], [0.13, 6.857, 17.413], [9.014, 10.354, 20.913], [5.108, 5.101, 19.233], [0.119, 8.601, 11.564], [6.618, 8.603, 22.93], [4.57, 1.557, 19.188], [0.77, 2.044, 15.551], [1.366, 1.607, 22.928], [10.191, 1.617, 19.281], [0.893, 8.852, 17.339], [9.965, 10.402, 17.226], [3.812, 5.102, 22.872], [9.058, 1.598, 22.873], [5.114, 6.793, 14.926], [1.067, 2.43, 13.226], [4.66, 3.537, 15.271], [2.071, 1.137, 14.54], [5.259, 10.265, 11.808], [0.128, 8.746, 13.381], [1.13, 8.083, 15.187], [1.972, 10.33, 16.082], [3.673, 10.304, 14.044], [10.161, 3.397, 17.394], [8.063, 7.114, 16.64], [0.055, 2.913, 14.406], [10.292, 4.426, 14.18], [5.217, 5.286, 15.184], [3.472, 9.33, 15.537], [6.158, 2.579, 14.527], [7.701, 1.696, 18.632], [8.291, 0.401, 14.677], [8.29, 7.492, 14.748]]}, "structure_after_r2SCAN": {"cell_angstrom": [10.5, 10.5, 28.0], "elements": "Si O O Si Si Si Si O O Si Si O Si O O O O O O Si O O Si O O O O Si O Si O Si O O O O O O Si O O O Si O Si O Si Si O Si O Si Si O O Si O O O O O O O Si O Si O O O O O O O O O Hf Hf Hf O O O Hf O Hf O Hf O Hf Hf Hf O O O Hf O O Hf Hf O O Hf Hf O O O Hf O O Hf O O Hf O O O O O Hf Hf O O Hf O O Hf O O Hf Hf O O O O O O O O O O O Hf O O O Be O Ga Ga O Ga O O O O O Be O O Ga O O Ga Ga", "tags": "0001100000110101011101100110010111110111010011111000110111100100101010101212122222122221221121121121212111221112112121221122122221112112112111221111111111111111111", "positions_angstrom": [[0.76, 0.581, 5.763], [4.452, 4.374, 7.929], [8.65, 3.185, 6.652], [2.28, 7.101, 14.578], [9.859, 5.47, 10.092], [4.683, 7.5, 6.463], [5.706, 1.906, 5.856], [0.191, 9.733, 6.47], [2.17, 0.05, 5.111], [8.631, 1.666, 6.063], [6.079, 6.934, 10.38], [4.479, 7.188, 10.228], [9.533, 9.768, 7.612], [9.026, 2.493, 14.489], [4.379, 6.017, 5.85], [0.292, 5.275, 11.448], [1.183, 1.844, 6.689], [1.857, 1.581, 10.853], [8.444, 5.421, 10.835], [8.073, 1.519, 11.562], [5.341, 3.475, 5.591], [5.594, 10.011, 9.154], [7.387, 4.612, 11.696], [3.704, 10.429, 7.366], [3.813, 7.754, 7.819], [4.22, 2.294, 12.055], [10.229, 6.948, 9.517], [9.352, 4.511, 7.256], [2.787, 3.875, 5.952], [0.229, 5.814, 13.011], [4.206, 8.718, 5.472], [7.807, 3.611, 14.537], [10.296, 9.611, 9.05], [7.804, 4.654, 13.274], [7.496, 0.963, 13.018], [7.613, 0.392, 10.504], [7.197, 1.58, 5.313], [6.699, 8.337, 10.951], [3.176, 4.42, 8.964], [6.116, 5.6, 11.373], [8.646, 0.603, 7.306], [3.429, 3.892, 10.445], [1.56, 3.396, 6.9], [2.054, 3.38, 8.445], [3.21, 7.329, 9.229], [1.737, 6.51, 13.179], [0.419, 8.398, 9.96], [3.323, 2.297, 10.731], [2.036, 8.315, 9.708], [7.62, 7.162, 7.611], [9.89, 1.242, 5.07], [4.726, 0.668, 8.396], [6.306, 9.895, 10.619], [3.79, 7.831, 14.586], [8.622, 8.436, 7.608], [0.728, 1.538, 12.011], [6.93, 6.697, 9.016], [4.01, 1.526, 9.515], [3.825, 2.502, 14.639], [9.582, 4.357, 8.852], [0.354, 4.46, 6.621], [0.93, 10.804, 13.099], [4.675, 0.869, 5.136], [4.265, 4.461, 6.305], [9.687, 1.634, 11.511], [3.661, 10.243, 5.741], [2.517, 5.878, 9.035], [8.454, 5.859, 7.027], [9.681, 7.087, 13.418], [5.608, 1.663, 7.473], [7.361, 2.998, 11.326], [6.298, 7.531, 6.724], [2.77, 8.601, 17.61], [6.762, 2.074, 22.559], [10.369, 9.077, 18.839], [5.324, 2.073, 21.033], [5.245, 1.271, 13.263], [10.579, 5.568, 21.029], [6.436, 10.822, 20.746], [9.207, 5.567, 22.497], [3.91, 7.328, 20.554], [10.574, 2.072, 21.03], [2.72, 5.738, 18.487], [5.322, 9.074, 21.039], [3.908, 10.826, 20.551], [7.909, 10.821, 22.131], [9.168, 3.812, 20.546], [4.014, 7.306, 18.458], [7.912, 7.32, 22.131], [7.913, 3.817, 22.129], [6.504, 8.207, 14.63], [2.317, 3.459, 17.552], [3.951, 9.078, 22.511], [1.162, 5.35, 17.265], [7.886, 5.577, 18.379], [9.162, 7.322, 20.546], [3.956, 10.727, 18.378], [8.82, 0.418, 18.415], [1.51, 9.073, 22.558], [10.371, 5.605, 18.929], [2.659, 7.322, 22.136], [8.908, 3.763, 18.44], [6.445, 3.821, 20.738], [7.799, 4.37, 15.967], [4.81, 10.138, 16.522], [3.991, 3.919, 18.444], [1.196, 3.82, 20.738], [6.768, 5.568, 22.559], [0.992, 1.957, 17.196], [9.222, 9.468, 14.281], [7.543, 10.672, 16.075], [2.661, 3.82, 22.132], [2.058, 0.554, 18.268], [7.816, 9.09, 18.305], [1.188, 7.322, 20.745], [5.056, 9.086, 18.961], [1.186, 10.823, 20.745], [9.147, 7.326, 18.325], [2.657, 10.824, 22.135], [9.203, 9.072, 22.501], [5.137, 4.067, 16.829], [6.583, 9.049, 16.652], [3.952, 2.073, 22.507], [3.917, 3.819, 20.55], [6.485, 5.618, 16.897], [6.437, 7.323, 20.748], [1.516, 5.57, 22.558], [10.573, 9.073, 21.031], [5.328, 5.57, 21.034], [2.284, 5.988, 15.726], [5.348, 7.332, 16.934], [0.2, 7.279, 17.028], [9.159, 10.823, 20.544], [5.249, 5.58, 18.882], [0.162, 8.711, 11.499], [6.763, 9.072, 22.561], [4.74, 2.026, 18.828], [1.015, 2.431, 15.312], [1.51, 2.076, 22.56], [10.29, 2.049, 18.932], [0.992, 9.25, 17.01], [10.122, 10.844, 16.881], [3.956, 5.571, 22.503], [9.202, 2.067, 22.504], [5.274, 7.174, 14.646], [1.148, 2.749, 12.976], [4.846, 3.926, 14.977], [2.246, 1.487, 14.287], [5.403, 10.423, 11.818], [0.246, 9.032, 13.261], [1.321, 8.428, 14.842], [2.081, 10.658, 15.835], [3.664, 10.661, 13.791], [10.316, 3.811, 17.064], [8.04, 7.334, 16.407], [0.227, 3.228, 14.215], [10.471, 4.737, 14.151], [5.488, 5.663, 14.849], [3.529, 9.62, 15.254], [6.337, 2.86, 14.385], [7.814, 2.116, 18.31], [8.498, 0.668, 14.6], [8.358, 7.778, 14.532]]}, "run_times": ["melt and quench of 2 cells with the learned potential PET-MAD, 64 runs (163 atoms): 2,956 to 6,486 s each on 4 vCPUs (AMD EPYC).", "r²SCAN relaxation, 128 runs (163 atoms): 114 to 1,093 s each on 16 vCPUs (AMD EPYC, Intel Xeon).", "HSE06 single point, 4 runs (163 atoms): 380 to 1,127 s each on 16 vCPUs (AMD EPYC, Intel Xeon)."]}